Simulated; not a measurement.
{"formula": "Ti3Sn2V(PO4)6", "space_group": "R3", "property": "electric field gradients and quadrupole couplings", "method": {"name": "r²SCAN+U (U = 1.4 eV on Ti and 1 eV on V)", "program": "dft", "known_error": "In our tests on 74 crystals, none a known magnet or with a U, 83 quadrupole couplings lay typically 10% from the measured ones, but small ones can be far off, and in four salts with nearly degenerate d orbitals Fe's Mössbauer splittings were mostly 1.6 to 3 times too large."}, "notes": ["The gradients are for atoms at rest. Vzz is the tensor's principal value of largest size. A coupling is the size of eQVzz/h, for the isotope's tabulated quadrupole moment Q (Stone, IAEA, INDC(NDS)-0833, 2021). A site's number counts its element's sites in the structure's order.", "Spin–orbit coupling is left out, which can move the gradients at and beside Sn. In our tests it moved some heavy elements' by next to nothing, and Bi's in Bi₂Se₃ by over half.", "The gradients are those of the magnetic state, whose order, uneven filling of the orbitals or slight distortion can give a site a gradient or an asymmetry that the structure's symmetry forbids. Where it makes a site's atoms differ, the largest is given. An NQR line leaves out the hyperfine field of that order, which would split it.", "The remaining notes are on the crystal's structure and ground state.", "In our tests on oxides, the gap in r²SCAN with a U missed measured ones by 0.5 eV on average, and was about as often too wide as too narrow.", "r²SCAN+U can choose the wrong magnetic order, or give one to a crystal that really has none."], "caution": "Some of these results are doubtful; see the notes after them.", "structure": {"cell": {"a": 8.417, "c": 23.349}, "sites": [["Ti", "3a", 0, 0, 0], ["Ti", "3a", 0, 0, 0.2072], ["Ti", "3a", 0, 0, 0.5067], ["Sn", "3a", 0, 0, 0.3719], ["Sn", "3a", 0, 0, 0.8292], ["V", "3a", 0, 0, 0.6951], ["P", "9b", -0.0008, 0.7163, 0.1024], ["P", "9b", 0.0455, 0.3781, 0.2693], ["O", "9b", -0.0067, 0.1797, 0.2554], ["O", "9b", 0.0472, 0.8386, 0.0502], ["O", "9b", 0.0592, 0.8559, 0.7602], ["O", "9b", 0.0452, 0.2197, 0.5478], ["O", "9b", 0.1487, 0.6784, 0.8246], ["O", "9b", 0.1864, 0.4444, 0.3178], ["O", "9b", 0.1748, 0.4617, 0.6212], ["O", "9b", 0.1504, 0.6629, 0.1082]], "relaxed_in": "r²SCAN+U (U = 1.4 eV on Ti and 1 eV on V)", "starting_structure": "a calculated one from the Materials Project"}, "values": {"sites": {"Ti1": {"Vzz_1e21_V_per_m2": 0.31, "asymmetry": 0.0, "isotope": "49Ti", "quadrupole_coupling_size_MHz": 1.83, "highest_NQR_line_MHz": 0.392}, "Ti2": {"Vzz_1e21_V_per_m2": -0.44, "asymmetry": 0.0, "isotope": "49Ti", "quadrupole_coupling_size_MHz": 2.6, "highest_NQR_line_MHz": 0.558}, "Ti3": {"Vzz_1e21_V_per_m2": -9.12, "asymmetry": 0.0, "isotope": "49Ti", "quadrupole_coupling_size_MHz": 54.5, "highest_NQR_line_MHz": 11.7}, "Sn1": {"Vzz_1e21_V_per_m2": -21.5, "asymmetry": 0.0}, "Sn2": {"Vzz_1e21_V_per_m2": -23.5, "asymmetry": 0.0}, "V": {"Vzz_1e21_V_per_m2": 7.23, "asymmetry": 0.0, "Vzz_axis": "along c", "isotope": "51V", "quadrupole_coupling_size_MHz": 9.09, "highest_NQR_line_MHz": 1.95}, "P1": {"Vzz_1e21_V_per_m2": 1.51, "asymmetry": 0.84}, "P2": {"Vzz_1e21_V_per_m2": -0.94, "asymmetry": 0.98}, "O1": {"Vzz_1e21_V_per_m2": 9.49, "asymmetry": 0.17, "isotope": "17O", "quadrupole_coupling_size_MHz": 5.87, "highest_NQR_line_MHz": 1.75}, "O2": {"Vzz_1e21_V_per_m2": 9.54, "asymmetry": 0.11, "isotope": "17O", "quadrupole_coupling_size_MHz": 5.91, "highest_NQR_line_MHz": 1.77}, "O3": {"Vzz_1e21_V_per_m2": 9.38, "asymmetry": 0.77, "isotope": "17O", "quadrupole_coupling_size_MHz": 5.81, "highest_NQR_line_MHz": 1.6}, "O4": {"Vzz_1e21_V_per_m2": 8.97, "asymmetry": 0.11, "isotope": "17O", "quadrupole_coupling_size_MHz": 5.55, "highest_NQR_line_MHz": 1.66}, "O5": {"Vzz_1e21_V_per_m2": 9.76, "asymmetry": 0.12, "isotope": "17O", "quadrupole_coupling_size_MHz": 6.04, "highest_NQR_line_MHz": 1.81}, "O6": {"Vzz_1e21_V_per_m2": 9.35, "asymmetry": 0.26, "isotope": "17O", "quadrupole_coupling_size_MHz": 5.79, "highest_NQR_line_MHz": 1.71}, "O7": {"Vzz_1e21_V_per_m2": 9.58, "asymmetry": 0.08, "isotope": "17O", "quadrupole_coupling_size_MHz": 5.93, "highest_NQR_line_MHz": 1.78}, "O8": {"Vzz_1e21_V_per_m2": 9.13, "asymmetry": 0.63, "isotope": "17O", "quadrupole_coupling_size_MHz": 5.65, "highest_NQR_line_MHz": 1.59}}}, "ground_state": {"method": "r²SCAN+U", "program": "dft", "energy_above_hull_meV_per_atom": 6, "magnetic_order": "ferromagnetic", "kind_of_order_is_decided_in_this_method": false}, "notes_on_the_results": {"notes": ["By Löwdin's projections, V's d orbitals hold 3.16 electrons, and dxy + dx²−y² − (dxz + dyz)/2 − dz² is +0.50, with z along the axis of Vzz. These counts move charge from anions to cations, so they compare only between sites with like neighbours, and to about 0.03 electron. A positive imbalance makes Vzz more positive, but uneven p orbitals, which aren't counted, often outweigh it.", "Where the asymmetry is near 1, Vzz's sign and axis say little.", "The remaining notes are on the crystal's structure and ground state.", "The magnetic order is undecided, since the lowest states are too close to rank with confidence.", "The magnetic order is in doubt, since the runs that ranked the orders may have filled the orbitals differently.", "The electrons with a U may settle in several states, and this is the lowest that a search found in this cell."]}, "run_times": {"this_property": ["r²SCAN+U single point with electric field gradients (36 atoms, 98 k-points, spin-polarised): 71 s on 16 vCPUs (AMD EPYC).", "r²SCAN+U single point (36 atoms, 98 k-points, spin-polarised): 73 s on 16 vCPUs (AMD EPYC).", "Together these used 38 vCPU-minutes."]}}